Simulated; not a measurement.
{"formula": "Sc2PtAg", "space_group": "P4/mmm", "property": "plasma frequency and Fermi velocity", "method": {"name": "r²SCAN", "program": "The DFT code and BoltzTraP2 26.3.1", "known_error": "In our tests on 28 metals, its plasma frequencies missed the measured ones by 13% in the median and were mostly too high, most of all in the magnets Fe and FeSn, at 1.7 and 2.6 times the measured."}, "notes": ["BoltzTraP2 interpolated the bands from 252 irreducible k-points. The sums over the Fermi surface are at 300 K, without spin–orbit coupling. The plasma frequency is Drude's, unscreened. All electrons are taken to have one mean free path λ, which isn't calculated. Correlations that make electrons heavier are left out."], "caution": "The crystal's structure or ground state is in some doubt; see the notes after the results.", "structure": {"cell": {"a": 4.708, "c": 3.356}, "sites": [["Sc", "2e", 0, 0.5, 0.5], ["Pt", "1a", 0, 0, 0], ["Ag", "1c", 0.5, 0.5, 0]], "relaxed_in": "r²SCAN", "starting_structure": "a calculated one from the Alexandria database"}, "values": {"plasma_frequency_eV": 5.57, "rms_fermi_velocity_1e5_m_per_s": 5.8, "resistivity_times_mean_free_path_1e-16_ohm_m2": 9.69, "lowest_plasma_frequency_eV": 5.44, "highest_plasma_frequency_eV": 5.83, "resistivity_times_mean_free_path_along_best_axis_1e-16_ohm_m2": 9.02, "resistivity_times_mean_free_path_along_worst_axis_1e-16_ohm_m2": 10.1}, "ground_state": {"method": "r²SCAN", "program": "dft", "energy_above_hull_meV_per_atom": 37, "magnetic_order": "none"}, "notes_on_the_results": {"notes": ["The plasma frequency is 5.44 eV in the ab plane and 5.83 along c, with a root mean square of 5.57. On their own k-mesh, these sums have 0.66 states per eV and atom at the Fermi level.", "The resistivity times λ is 10.1 × 10⁻¹⁶ Ω m² in the ab plane and 9.02 along c, with a harmonic mean of 9.69.", "The remaining notes are on the crystal's structure and ground state.", "Another structure of this formula, one from the Materials Project in space group Fm-3m, lies 21 meV per atom below the crystal."]}, "run_times": {"this_property": ["r²SCAN single point with band energies, 3 runs (4 atoms, 588 k-points): from 12 s (bands at 110 k-points) to 21 s (bands at 320 k-points) on 4 vCPUs (Intel Xeon), summing to 50 s.", "BoltzTraP2, band interpolation and Boltzmann transport, 2 runs (4 atoms, 4 bands): 6 s (110 irreducible k-points) and 6 s (252 irreducible k-points) on 4 vCPUs (AMD EPYC).", "Together these used 4.1 vCPU-minutes."]}}